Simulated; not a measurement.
{"film": "amorphous In₂O₃", "defect": "one added H", "method": "Plane-wave PAW DFT in VASP 6.6.1, with the potentials In_d, Ga_d_GW, Zn, O and H, at 450 eV, in a periodic amorphous cell of about 72 metal atoms, made self-consistent at the one k-point (¼, ¼, ¼). Each run begins with a rough one in PBEsol, which in a charged cell gives a BRMIX warning, as it starts from neutral atoms. Every run is a single point at a structure that r²SCAN relaxed in our DFT code, in a cell that a learned potential had quenched. A defect's structure is a minimum from a search about one site. It needn't be the lowest there, nor its charge the stable one. The cell has one defect for about 100 O, and a uniform background cancels any charge. Its O are matched to the perfect film's by the least movement, which also names any vacant site, and a distance from the defect is from the nearest of that site and its H. r²SCAN and LAK are meta-GGAs, and HSE06 is a screened hybrid. A quadrupole coupling, as NMR sees it, is C_Q = eQV_zz/h, where V_zz is the largest principal value in size of the electric field gradient at the nucleus, with the atoms at rest and no spin. η is that tensor's asymmetry, from 0 to 1, and near 1 the sign of C_Q means little. Q is 2.85783 for ²H, −25.58 for ¹⁷O, 772 for ¹¹⁵In, 107 for ⁷¹Ga and 122 for ⁶⁷Zn, in mb (Pyykkö, Mol. Phys. 116, 1328, 2018), the last good to 8%. The cores are frozen, so their polarisation is left out. The atoms described are any H, any hydroxyl's O, the nearest metal to any H on metal and, where electrons are trapped, the nearby metal or pair of metals whose spheres gain most s electrons in r²SCAN. Beside an H, those must also match the metals that hold the electrons in our DFT code. If that leaves no O or no metal, the most changed one is added, which is that within 4 Å whose 1s level the defect moves most, up or down. In, Ga and Zn count as bonded to O within 2.65, 2.35 and 2.5 Å, and to H within 2.45, 2.2 and 2.25, and H to O within 1.3.", "film's_making": "The film is modelled by 7 cubic, periodic and stoichiometric cells of 180 atoms, with no surface and no hydrogen of their own. A learned potential cooled each from a melt, at 30 K/ps from 1,900 to 700 K, at no pressure. Most compositions were cooled more slowly, but those like this one then tend to crystallise. 5 more of this film's cells were dropped for beginning to crystallise. r²SCAN relaxed the cells to zero pressure, though a cube keeps a shear stress of about 1 GPa, and aged them: it put a vacancy (neutral, and +2) or a proton at each O, or a hydride beside each metal atom, relaxed, undid that and relaxed again, and kept any form that was over 0.04 eV lower with no O–O or metal–metal bond. A wider search can still find lower ones. A sputtered or ALD film isn't made so, and its structure may differ.", "known_errors": "Against PySCF's r²SCAN with all electrons in 11 small molecules, the gradients at In, Ga and Zn were on average 10 to 12% too small with the usual potentials, and 2 to 4% with semicore ones, which free the next s and p shells. With either they were about 4% too small at O, and 3% too large at H. In four cells of amorphous InGaZnO₄, semicore potentials raised In's by 10%, Ga's by 9% and Zn's by 4%. No value here is corrected for that. In five defects' cells with the usual potentials, a cutoff of 600 eV or four k-points moved an element's in r²SCAN by under 1% on average. No larger cell was tried, and no second code has repeated a film.", "lab_check": "Against seven measured couplings of Zn, Ga and O in crystalline oxides and hydroxides, r²SCAN's median miss was 20%, which misses our bar of 15%, LAK's 20% and HSE06's 18%. r²SCAN's were 20 to 26% too small at three Ga, 43% at the one Zn, and up to 17% too large at three O. With semicore potentials, which we tried afterwards, its median miss was 18%. We found none at In or H, or in a film.", "series": "Quadrupole couplings: added H atoms in amorphous In₂O₃", "cell": {"name": "cell 7, site 157", "atoms_with_no_defect": "In72 O108", "side_Å": 13.59, "film's_density_g/cm³": 6.77}, "charge": "−1", "hydrogen_is": "a hydroxyl", "atoms_within_4_Å_of_the_defect_or_described_below,_by_their_numbers_in_this_cell,_xyz_in_Å": "H 180: 0.00 0.00 0.00; O 96: 0.97 0.06 -0.16; O 157: -1.79 -0.18 0.52; In 24: 1.09 -2.29 0.22; In 48: 1.53 1.84 1.06; O 168: 0.66 -2.01 -1.76; In 66: 0.73 -0.20 -2.72; O 148: 0.16 -1.96 2.04; In 50: -1.63 1.69 1.68; O 103: -0.19 2.87 0.40; O 79: 0.24 1.22 2.68; In 56: -1.11 2.32 -1.55; In 25: -2.51 -1.73 1.67; O 122: 2.85 0.37 2.04; O 83: -2.80 2.21 -0.10; In 26: 1.33 -0.54 3.27; In 35: -3.70 0.30 -0.45; O 169: 2.59 2.78 -0.56", "about_this_form": ["A wider search in r²SCAN has since found a lower form at this site and charge.", "In r²SCAN this form's highest filled level lies over the conduction edge or within 0.3 eV of it, so in a larger cell the band may take its electrons.", "Its H is bonded as at charge +1, and metals nearby trap the two further electrons. Except in Ga-rich films with no In, such forms nearly always lie over their site's form at +1 in HSE06, even with the Fermi level at the conduction edge.", "The film doesn't go back once this defect is undone, so its changes include a lasting rearrangement."], "nuclei": [{"nucleus": "²H of atom 180", "is": "a hydroxyl's H", "neighbours_(and_how_many_O_each_metal_has)": "nearest O at 0.986 and 1.88 Å; its O has In at 2.23 Å (6 O), In at 2.38 Å (5 O), In at 2.59 Å (5 O)", "C_Q_MHz": {"r²SCAN": 0.232, "LAK": 0.231, "HSE06": 0.234}, "η": {"r²SCAN": 0.07, "LAK": 0.07, "HSE06": 0.07}}, {"nucleus": "¹⁷O of atom 96", "is": "a hydroxyl's O", "neighbours_(and_how_many_O_each_metal_has)": "In at 2.23 Å (6 O), In at 2.38 Å (5 O), In at 2.59 Å (5 O); H at 0.986 Å", "from_the_defect_Å": 0.99, "in_the_perfect_film": "In at 2.07 Å (5 O), In at 2.08 Å (5 O), In at 2.22 Å (6 O)", "moved_from_there_Å": 3.0, "in_the_perfect_film_in_r²SCAN": {"C_Q_MHz": 5.46, "η": 0.72}, "C_Q_MHz": {"r²SCAN": -5.12, "LAK": -5.52, "HSE06": -5.11}, "η": {"r²SCAN": 0.41, "LAK": 0.37, "HSE06": 0.48}}, {"nucleus": "¹¹⁵In of atom 56", "is": "a metal with a share of the trapped electrons", "neighbours": "O at 2.22, 2.23, 2.23 and 2.33 Å; nearest metal In at 3.33 Å", "from_the_defect_Å": 3.0, "in_the_perfect_film": "O at 2.07, 2.12, 2.14, 2.19 and 2.24 Å; nearest metal In at 3.30 Å", "moved_from_there_Å": 0.17, "s_electrons_gained_in_r²SCAN": 0.16, "in_the_perfect_film_in_r²SCAN": {"C_Q_MHz": 191, "η": 0.3}, "C_Q_MHz": {"r²SCAN": 155, "LAK": 151, "HSE06": 159}, "η": {"r²SCAN": 0.38, "LAK": 0.38, "HSE06": 0.39}}], "other_atoms_within_4_Å": {"columns": "the atom (and its neighbours), its distance from the defect in Å, C_Q in MHz in the perfect film in r²SCAN, the same here in r²SCAN, LAK and HSE06, and η here in r²SCAN", "rows": ["O 157 (In3) 1.88 3.28 2.31 2.18 -2.46 1.00", "In 24 (5 O, was 4 O) 2.54 259 -253 -251 -267 0.73", "In 48 (6 O) 2.62 284 146 144 152 0.35", "O 168 (In3) 2.75 6.21 5.33 4.78 5.68 0.28", "In 66 (5 O) 2.83 217 -270 -264 -282 0.28", "O 148 (In3) 2.83 4.33 3.80 3.54 4.05 0.52", "In 50 (6 O) 2.89 93 -109 -109 -114 0.54", "O 103 (In4) 2.90 2.46 -1.92 -1.88 -1.96 0.98", "O 79 (In3) 2.95 3.82 3.58 3.25 3.86 0.95", "In 25 (4 O) 3.47 -280 -264 -260 -281 0.74", "O 122 (In4) 3.52 -2.17 -2.44 -2.29 -2.54 0.80", "O 83 (In4) 3.57 1.48 1.08 1.05 1.18 0.68", "In 26 (5 O) 3.57 247 275 273 289 0.34", "In 35 (5 O) 3.74 170 165 161 174 0.73", "O 169 (In4) 3.84 -1.63 -1.71 -1.61 -1.79 0.47"]}, "run_times": ["r²SCAN ground state, with core levels and field gradients, in VASP, 2 runs (180 to 181 atoms): 506 to 636 s each on 16 vCPUs (Intel Xeon).", "LAK ground state, with core levels and field gradients, in VASP (181 atoms): 728 s on 16 vCPUs (Intel Xeon).", "HSE06 ground state, with core levels and field gradients, in VASP (181 atoms): 2,691 s on 16 vCPUs (Intel Xeon)."]}